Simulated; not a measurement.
{"material": "amorphous Si₆₁Al₃₀Zr₉ oxynitride with 51% N", "family": "silicate glasses and oxynitrides", "design": {"base": "Si", "second": "Al", "second_percent": 30, "third": "Zr", "third_percent": 9, "fourth": null, "fourth_percent": 0, "nitrogen": 51}, "nominal_atomic_percent": {"Al": 12.13, "N": 30.39, "O": 29.19, "Si": 24.66, "Zr": 3.64}, "method": "One cell of this glass, which learned potentials quenched from the melt and DFT then relaxed. One cell's values scatter about the glass's. Springs kept the hot anions from pairing. So fast a quench leaves more disorder than a real glass has, and the composition may really crystallise or unmix. VASP then calculated the cells in r²SCAN+rVV10 at one k-point, without spin. A cell counts as relaxed if no force is over 0.15 eV/Å. A learned potential proposes how the ions follow a strain or a field, and directions in which it slides are pinned. That can leave one cell's modulus a fifth too high. The moduli are Voigt's averages, an upper bound. Neighbours are counted within 1.32 times the cation's usual distance to its three nearest anions, and their means are over the cations. The mean bond length averages each kind of bond's median. The formation energy is from the elements' crystals and molecules, whose runs had their own cutoff and k-meshes, with no correction. The electrons' responses are plain r²SCAN's. The spectrum is of independent electrons on a finer mesh, with the empty bands raised by HSE06's shift. Tauc's line is fitted where α is 30,000 to 200,000 per cm, and no gap is given where it ends well below the cells' lowest transitions. The index is at 633 nm, from ε∞ in a finite field, with that spectrum's dispersion.", "check_against_measurements": {"summary": "Against measurements on dense films and bulk glasses of oxides and oxynitrides, this method's mean error, and its root-mean-square error in a change, were: density 1% low and 5% (45 cases); Young's modulus 18% low and 21% (29 cases); index 1% high and 3% (34 cases); dielectric constant κ 3% low and 37% (76 cases); Tauc gap 13% low and 23% (31 cases, and 1 with no value). Over amorphous materials of all sorts, they were 1% high and 2% for 50 bond lengths, and 1% high and 13% for 53 coordination numbers. No formation energy or thermal conductivity was compared.", "properties": {"density": {"bar": "met", "least_change_taken_as_resolved": "12%"}, "Young's modulus": {"bar": "missed, with an error in a change of 21% (23% among films), against a bar of 11% and 64% for predicting no change", "least_change_taken_as_resolved": "26%"}, "refractive index": {"bar": "missed, with an error in a change of 4.1% among films, against a bar of 3.5% and 19% for predicting no change", "least_change_taken_as_resolved": "7%"}, "dielectric constant κ": {"bar": "missed, with an error in a change of 37% (45% among films), against a bar of 15% and 90% for predicting no change", "least_change_taken_as_resolved": "57%"}, "Tauc gap": {"bar": "missed, with an error in a change of 23%, against a bar of 9% and 39% for predicting no change", "least_change_taken_as_resolved": "26%"}, "mean bond length": {"bar": "missed, with an error in a change of 2.7% among films, against a bar of 2% and 22% for predicting no change", "least_change_taken_as_resolved": "4%"}, "mean coordination number": {"bar": "missed, with an error in a change of 13% (15% among films), against a bar of 10% and 69% for predicting no change", "least_change_taken_as_resolved": "17%"}}}, "atoms_in_the_cell": {"Al": 12, "N": 30, "O": 29, "Si": 24, "Zr": 4}, "density_g_per_cm3": 3.181, "youngs_modulus_gpa": 161.016, "mean_coordination": 4.3, "mean_bond_length_angstrom": 1.806, "formation_energy_ev_per_atom": -2.056, "static_dielectric_constant": 8.93, "refractive_index": 1.893, "tauc_gap_ev": 3.504, "bulk_modulus_gpa": 110.091, "shear_modulus_gpa": 64.086, "electronic_dielectric_constant": 3.485, "hse06_gap_between_levels_at_gamma_ev": 3.573, "failures": [], "structure_from_the_learned_potential": {"cubic_cell_side_angstrom": 10.554, "positions_angstrom": {"Al": [[3.895, 7.633, 2.933], [9.542, 10.019, 4.785], [5.168, 9.817, 1.587], [7.35, 0.594, 2.509], [9.745, 1.399, 7.031], [2.036, 1.59, 8.052], [1.648, 8.222, 0.735], [0.802, 0.373, 9.974], [6.366, 5.498, 4.611], [1.328, 3.321, 10.102], [3.743, 1.738, 5.839], [2.178, 9.125, 5.253]], "N": [[5.852, 9.298, 6.107], [4.774, 6.294, 4.014], [1.756, 4.99, 0.06], [10.05, 3.036, 10.21], [3.747, 3.14, 7.163], [3.644, 1.483, 2.039], [8.013, 6.39, 4.728], [2.964, 4.237, 2.48], [2.435, 7.496, 4.335], [4.041, 8.292, 8.826], [7.014, 9.276, 8.5], [2.45, 6.91, 1.847], [8.972, 3.005, 7.609], [5.858, 10.48, 3.272], [1.14, 3.6, 8.142], [4.538, 5.486, 0.651], [1.906, 9.502, 10.112], [8.042, 2.164, 1.743], [7.579, 5.026, 2.647], [7.993, 0.801, 6.927], [3.991, 6.808, 6.677], [3.483, 10.443, 4.79], [9.799, 5.507, 9.062], [4.472, 0.003, 10.509], [7.945, 1.231, 9.641], [1.817, 2.049, 6.096], [1.573, 6.651, 8.338], [8.519, 8.997, 5.849], [2.16, 1.721, 10.08], [2.372, 4.907, 5.407]], "O": [[10.235, 6.876, 6.191], [5.419, 1.347, 5.589], [8.364, 7.423, 2.124], [1.467, 0.836, 3.449], [0.803, 3.235, 3.962], [10.057, 0.546, 0.682], [3.538, 2.799, 4.274], [8.8, 10.259, 3.148], [6.21, 2.671, 8.02], [5.92, 4.554, 6.033], [4.51, 2.854, 10.481], [10.032, 8.468, 8.174], [6.723, 4.191, 0.339], [10.428, 6.268, 3.274], [0.225, 7.285, 0.115], [8.791, 9.1, 10.276], [3.336, 9.432, 2.373], [6.992, 10.097, 0.957], [10.017, 1.189, 5.224], [6.929, 6.921, 10.071], [1.911, 8.519, 6.913], [7.7, 6.897, 7.304], [0.549, 9.361, 4.847], [5.694, 3.25, 2.638], [0.39, 0.788, 8.236], [5.268, 8.027, 1.816], [0.677, 8.593, 2.3], [3.211, 0.26, 8.032], [5.239, 4.852, 8.673]], "Si": [[0.536, 7.634, 7.349], [0.898, 1.761, 4.673], [9.949, 3.846, 8.65], [2.26, 3.953, 4.005], [7.515, 10.142, 9.873], [4.121, 2.955, 2.715], [7.376, 9.827, 6.838], [1.217, 7.215, 3.119], [7.656, 1.999, 8.073], [8.73, 6.202, 3.22], [5.296, 10.435, 4.894], [5.298, 3.832, 7.347], [3.478, 6.28, 5.165], [9.03, 1.87, 0.313], [3.689, 1.469, 0.289], [5.198, 4.292, 10.203], [3.438, 9.81, 9.345], [0.749, 6.032, 9.715], [2.194, 3.747, 6.771], [8.64, 7.316, 5.98], [2.929, 5.391, 1.196], [2.99, 0.293, 3.144], [2.97, 7.459, 7.84], [7.124, 3.575, 1.855]], "Zr": [[8.67, 7.295, 9.123], [6.338, 6.428, 1.256], [5.683, 7.828, 7.576], [9.387, 9.107, 1.605]]}}, "structure_relaxed_by_dft": {"cubic_cell_side_angstrom": 10.546, "positions_angstrom": {"Al": [[3.893, 7.628, 2.914], [9.537, 9.983, 4.779], [5.166, 9.808, 1.591], [7.33, 0.611, 2.538], [9.722, 1.367, 7.035], [2.031, 1.589, 8.05], [1.617, 8.205, 0.706], [0.793, 0.361, 9.959], [6.369, 5.519, 4.603], [1.324, 3.307, 10.103], [3.749, 1.738, 5.847], [2.157, 9.112, 5.228]], "N": [[5.85, 9.248, 6.11], [4.78, 6.297, 4.002], [1.754, 4.975, 0.06], [10.045, 3.034, 10.195], [3.759, 3.161, 7.159], [3.624, 1.497, 2.039], [8.008, 6.401, 4.719], [2.954, 4.251, 2.492], [2.455, 7.493, 4.321], [4.044, 8.288, 8.819], [7.009, 9.263, 8.495], [2.429, 6.923, 1.837], [8.97, 2.984, 7.596], [5.834, 10.471, 3.277], [1.153, 3.596, 8.144], [4.528, 5.495, 0.667], [1.91, 9.488, 10.087], [8.033, 2.169, 1.744], [7.575, 5.026, 2.652], [7.966, 0.797, 6.921], [3.992, 6.799, 6.68], [3.469, 10.435, 4.801], [9.798, 5.49, 9.028], [4.489, 0.014, 10.501], [7.933, 1.234, 9.632], [1.834, 2.061, 6.094], [1.576, 6.65, 8.33], [8.528, 8.985, 5.87], [2.155, 1.708, 10.071], [2.362, 4.912, 5.405]], "O": [[10.239, 6.853, 6.178], [5.414, 1.313, 5.615], [8.363, 7.428, 2.123], [1.467, 0.813, 3.465], [0.789, 3.221, 3.964], [10.038, 0.55, 0.678], [3.538, 2.797, 4.278], [8.781, 10.28, 3.17], [6.21, 2.698, 8.026], [5.93, 4.581, 6.033], [4.485, 2.875, 10.478], [10.023, 8.463, 8.158], [6.714, 4.19, 0.339], [10.429, 6.278, 3.261], [0.202, 7.261, 0.088], [8.791, 9.103, 10.261], [3.353, 9.434, 2.376], [7.019, 10.093, 0.976], [10.049, 1.128, 5.255], [6.916, 6.924, 10.048], [1.905, 8.521, 6.893], [7.722, 6.871, 7.315], [0.523, 9.242, 4.746], [5.686, 3.249, 2.632], [0.387, 0.779, 8.224], [5.268, 8.022, 1.797], [0.653, 8.604, 2.248], [3.223, 0.275, 8.026], [5.244, 4.88, 8.673]], "Si": [[0.535, 7.618, 7.337], [0.905, 1.753, 4.682], [9.955, 3.832, 8.622], [2.246, 3.956, 4.01], [7.504, 10.139, 9.861], [4.109, 2.966, 2.716], [7.363, 9.806, 6.834], [1.208, 7.26, 3.124], [7.641, 2.0, 8.063], [8.731, 6.199, 3.215], [5.29, 10.393, 4.908], [5.3, 3.86, 7.346], [3.49, 6.279, 5.159], [9.017, 1.879, 0.309], [3.688, 1.473, 0.293], [5.186, 4.308, 10.204], [3.45, 9.806, 9.337], [0.75, 6.005, 9.691], [2.203, 3.758, 6.77], [8.643, 7.302, 5.983], [2.913, 5.399, 1.2], [3.004, 0.299, 3.148], [2.967, 7.468, 7.828], [7.123, 3.583, 1.86]], "Zr": [[8.689, 7.288, 9.138], [6.34, 6.429, 1.256], [5.693, 7.77, 7.605], [9.345, 9.139, 1.607]]}}, "run_times": ["melt and quench on the learned potential PET-MAD-S 1.6 (with VASP's single points, to correct its pressure), 6 runs (99 atoms): 3,667 to 6,708 s each on 4 vCPUs (AMD EPYC, Intel Xeon).", "r²SCAN+rVV10 relaxation in VASP, 6 runs (99 atoms): 121 to 372 s each on 16 vCPUs (AMD EPYC, Intel Xeon).", "r²SCAN response to a field in VASP, 4 runs (99 atoms): 757 to 1,516 s each on 16 vCPUs (AMD EPYC, Intel Xeon).", "r²SCAN+rVV10 force constants in VASP, 4 runs (99 atoms): 246 to 563 s each on 16 vCPUs (AMD EPYC).", "r²SCAN+rVV10 elastic constants in VASP, 6 runs (99 atoms): 416 to 1,163 s each on 16 vCPUs (AMD EPYC, Intel Xeon).", "HSE06 levels in VASP, 4 runs (99 atoms): 97 to 209 s each on 16 vCPUs (AMD EPYC, Intel Xeon).", "r²SCAN optical spectrum in VASP, 4 runs (99 atoms): 488 to 549 s each on 16 vCPUs (AMD EPYC)."]}